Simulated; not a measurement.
{"formula": "CaSO4", "space_group": "P6_422", "property": "orbital make-up of the electronic states", "method": {"name": "r²SCAN, with Löwdin's projections of the states", "program": "our DFT code", "known_error": "In our tests on 61 crystals, our DFT code and VASP agreed within 0.05 eV on a centre and 1 point on a share nine times in ten, but another choice of orbitals often changes a share by 10 to 60% of itself, and typically moves a centre by 0.1 eV, or by 0.3 for an early metal's d and 0.7 for a metal's p."}, "notes": ["Our DFT code projects the states on free atoms' orbitals, made orthogonal by Löwdin's method, and our own script averages over energy, so counts and shares are approximate.", "A shell's centre is the mean energy of the middle 80% of its filled states, over all its element's atoms, and its marks are the means around their 10% and 90% points. Its count includes its share of the bonds, so a formally empty shell has one too.", "What a shell has below the lowest energy that is counted, as in the 2s bands of N, O and F, is left out, so its count can be short.", "Energies are from the valence-band top, and states are counted down to −12 eV. A shell may have gaps between its marks, so its centre is a mean and needn't be a level. Weight in a distant band can pull a mark far out, and the centre too.", "The shares of the highest filled and the lowest empty state are means over any states that are degenerate with them. Those within 0.3 eV can differ, since a flatter band nearby can outweigh that state.", "The empty d shell of Ca is projected on for the shares, and not for the counts.", "The d shell of Ca is wide enough to take in part of the neighbours' states, so its weight in the filled states can be too high.", "The remaining notes are on the crystal's structure and ground state.", "A real form can lie above another if it is made at high pressure or temperature. DFT can also misrank two forms, as r²SCAN puts rutile above anatase, and hcp Co above bcc.", "The gap in r²SCAN is typically 20 to 30% too narrow, by our tests."], "caution": "Some of these results are doubtful; see the notes after them.", "structure": {"cell": {"a": 6.987, "c": 6.28}, "sites": [["Ca", "3c", 0.5, 0, 0], ["S", "3d", 0.5, 0, 0.5], ["O", "12k", 0.1363, 0.4472, 0.6917]], "relaxed_in": "r²SCAN", "starting_structure": "a measured one from the Crystallography Open Database"}, "values": {"filled_shells": {"S 3p": {"electrons_per_atom": 1.2, "centre_eV": -6.0, "lower_mark_eV": -6.4, "upper_mark_eV": -4.3}, "O 2p": {"electrons_per_atom": 5.0, "centre_eV": -2.7, "lower_mark_eV": -6.5, "upper_mark_eV": -0.4}}, "shares_within_0.3_eV_of_the_valence_band_top_percent": {"O 2p": 98, "Ca 3d": 1, "the rest": 1}, "shares_within_0.3_eV_of_the_conduction_band_bottom_percent": {"Ca 3d": 18, "O 2p": 3, "the rest": 79}, "shares_of_the_highest_filled_state_percent": {"O 2p": 99, "the rest": 1}, "shares_of_the_lowest_empty_state_percent": {"Ca 3d": 15, "O 2p": 2, "the rest": 84}}, "ground_state": {"method": "r²SCAN", "program": "our DFT code", "energy_above_hull_meV_per_atom": 13, "magnetic_order": "none"}, "notes_on_the_results": {"notes": ["The rest of the states lies in shells that aren't named, such as most elements' outer s, or in no orbital, as between the atoms. At the conduction-band bottom it is so large that the named shells are a poor description. Most metals' empty p shells aren't projected on, so their neighbours' counts and shares take in part of that weight.", "The remaining notes are on the crystal's structure and ground state.", "The crystal's relaxation began in space group C222 with 18 atoms in the primitive cell, and ended within 0.03 Å of the higher symmetry of space group P6_422.", "The crystal lies 13 meV per atom above another structure of this formula, a measured one (COD 9017811) in space group Cmcm."]}, "run_times": {"this_property": ["Our DFT code, r²SCAN single point with density of states, 2 runs (18 atoms, 4×4×4 k-mesh, 9×9×9 k-mesh for the density of states): 11 to 15 s each on 16 vCPUs (AMD EPYC).", "Of these, the runs added for the analysis of the shells (methods run: r²SCAN) used 2.9 vCPU-minutes.", "Of these, the runs added for the analysis of the band edges (methods run: r²SCAN) used 4.0 vCPU-minutes.", "A calculation may also rest on runs that weren't added for it."]}}